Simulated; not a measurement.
{"formula": "PtAuSbO6", "space_group": "C2/c", "property": "Bader charges", "method": {"name": "r²SCAN, with Bader's analysis of the density", "program": "our DFT code", "known_error": "In our tests on over 100 crystals, our DFT code's and VASP's mean charges of an element differed by 0.01 e in the median, and by about 0.3 e at most, in perchlorates, where our DFT code's match a calculation with all the electrons."}, "notes": ["A Bader charge is not an oxidation state: in a salt it's usually smaller, and in an alloy it also counts how the atoms share the space.", "Our own script averages the atoms' charges, and gives any maximum of the density on a bond between two like atoms of a non-metal or metalloid to those atoms.", "The values leave out spin–orbit coupling."], "caution": "The crystal's structure or ground state is in some doubt; see the notes after the results.", "values": {"mean_charges_e": {"Pt": 1.68, "Au": 1.31, "Sb": 2.99, "O": -1.0}, "mean_basin_volumes_Å3": {"Pt": 12.5, "Au": 17.2, "Sb": 9.4, "O": 12.2}}, "structure": {"cell": {"a": 5.556, "b": 8.624, "c": 9.602, "beta": 103.13}, "sites": [["Pt", "4e", 0, 0.3293, 0.25], ["Au", "4a", 0, 0, 0], ["Sb", "4e", 0, 0.6671, 0.25], ["O", "8f", 0.0946, 0.4975, 0.1378], ["O", "8f", 0.1507, 0.1763, 0.6361], ["O", "8f", 0.1521, 0.179, 0.1274]], "relaxed_in": "r²SCAN", "starting_structure": "a calculated one from the Alexandria database"}, "ground_state": {"method": "r²SCAN", "program": "our DFT code", "energy_above_hull_meV_per_atom": 58, "magnetic_order": "none"}, "notes_on_the_results": {"notes": ["The remaining notes are on the crystal's structure and ground state.", "The crystal's relaxation began in space group P-31c with 18 atoms in the primitive cell, and didn't keep that symmetry.", "In r²SCAN, a gap as narrow as this crystal's is often half the real one, or less."]}, "run_times": {"this_property": ["Our DFT code, r²SCAN single point with Bader charges (18 atoms, 180 k-points): 34 s on 4 vCPUs (Intel Xeon)."]}}